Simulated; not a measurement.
{"formula": "W2MoTe2S4", "space_group": "P3m1", "property": "effective masses", "method": {"name": "r²SCAN+rVV10 without spin–orbit coupling or phonons, as the bare bands' conductivity masses, averaged over each edge's carriers at 300 K", "program": "The DFT code and BoltzTraP2 26.3.1", "known_error": "Our tests don't cover masses that fail their checks, or that are from a gap under 0.1 eV."}, "notes": ["Carrier masses, by BoltzTraP2 on the DFT code's bands in r²SCAN+rVV10 without spin–orbit coupling, whose gap is 0.06 eV. They are averaged over the carriers in all of a band edge's valleys at 300 K, with one relaxation time. The figures in these notes are only a guide, and aren't given as values.", "Values are capped at 50 mₑ. A heavier mass is only rough, and the interpolation's noise can make it far too light."], "caution": "Some of these results are doubtful; see the notes after them.", "structure": {"cell": {"a": 3.275, "c": 20.295}, "sites": [["W", "1a", 0, 0, 0], ["W", "1b", "1/3", "2/3", 0.3038], ["Mo", "1a", 0, 0, 0.637], ["Te", "1b", "1/3", "2/3", 0.5432], ["Te", "1b", "1/3", "2/3", 0.7307], ["S", "1a", 0, 0, 0.2285], ["S", "1a", 0, 0, 0.3791], ["S", "1b", "1/3", "2/3", 0.0753], ["S", "1b", "1/3", "2/3", 0.9247]], "relaxed_in": "r²SCAN+rVV10", "starting_structure": "a calculated one from the Alexandria database"}, "values": {"electron_mass_mₑ": null, "hole_mass_mₑ": null}, "ground_state": {"method": "r²SCAN+rVV10", "program": "dft", "energy_above_hull_meV_per_atom": 88, "magnetic_order": "none"}, "notes_on_the_results": {"notes": ["Electrons, whose edge lies at K: 0.29 mₑ in the ab plane and over 36000 along c, with a harmonic mean of 0.43. Their density-of-states mass, with all bands and valleys, is 1.76 mₑ. Two bands meet at the edge, to within 5 meV.", "Holes, whose edge lies at L: 0.41 mₑ in the ab plane and over 100000 along c, with a harmonic mean of 0.62. Their density-of-states mass, with all bands and valleys, is 2.81 mₑ. At the edge's own wavevector, the next band lies 1.40 eV lower. Among the states within 0.1 eV of the edge, that vertical distance falls to about 1.38 eV.", "With a gap under 0.1 eV the masses are unsure, since a slight error in the levels could close it, or change a light mass greatly.", "The remaining notes are on the crystal's structure and ground state.", "In r²SCAN+rVV10, a gap as narrow as this crystal's is often half the real one, or less.", "Spin–orbit coupling takes the ground state's density of states at the Fermi level from 0.00 to 0.04 per eV per atom."]}, "run_times": {"this_property": ["r²SCAN+rVV10 single point with band energies, 2 runs (9 atoms, 288 k-points): 14 s (bands at 2 k-points) and 20 s (bands at 42 k-points) on 4 vCPUs (AMD EPYC).", "r²SCAN+rVV10 single point with band energies, 5 runs (9 atoms, 288 k-points): from 11 s (bands at 148 k-points) to 16 s (bands at 320 k-points) on 16 vCPUs (AMD EPYC), summing to 67 s.", "BoltzTraP2, band interpolation and Boltzmann transport (9 atoms, 3 bands, 643 irreducible k-points): 28 s on 4 vCPUs (AMD EPYC).", "Together these used 22 vCPU-minutes."]}}